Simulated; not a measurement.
{"formula": "MgP2O6", "space_group": "C2/c", "property": "point defect", "of": {"defect": "S on O's site", "site": ["O", "8f", 0.0759, 0.1072, 0.1517]}, "method": {"name": "r²SCAN supercell at one k-point, searched from several starting structures in PBEsol, corrected for its size, and set against HSE06's band edges", "program": "VASP 6.6.1, with our DFT code for the band edges and the permittivity, and pydefect 0.10.1 for the correction", "known_error": "This sort of defect wasn't checked systematically, but donors' levels deeper than 0.1 eV were 0.4 eV from measured ones on average, and anion vacancies' 0.6 eV; formation energies were 0.5 eV off for Schottky and Frenkel pairs, nearly all in halides, and a like calculation of neutral oxygen vacancies was 0.8 eV off."}, "notes": ["The remaining notes are on the crystal's structure and ground state.", "The gap in r²SCAN is typically 20 to 30% too narrow, by our tests."], "caution": "Some of these results are doubtful; see the notes after them.", "values": {"host_band_gap_eV": 7.74, "stable_charges": [1, 0], "further_charges_may_be_stable": true, "transition_levels": [{"charges": "+1/0", "above_valence_band_eV": 0.93, "below_conduction_band_eV": 6.81}], "formation_energy_with_fermi_level_at_valence_band_top_eV": {"+1": -0.18, "0": 0.75}, "formation_energy_with_fermi_level_in_mid_gap_eV": 0.75, "growth_for_these_energies": {"favours_the_defect": "most", "chemical_potentials_from_elements_at_0_K_eV": {"S": -0.03, "O": -2.95}, "in_equilibrium_with": ["solid Mg₂P₂O₇ from the Materials Project", "solid P₄S₁₀ from the Materials Project"]}, "unpaired_electrons": {"+1": 1, "0": 0}}, "structure": {"cell": {"a": 11.749, "b": 8.261, "c": 9.982, "beta": 119.04}, "sites": [["Mg", "4c", 0.25, 0.25, 0], ["Mg", "4e", 0, 0.5526, 0.25], ["P", "8f", 0.0088, 0.2383, 0.4768], ["P", "8f", 0.1972, 0.0096, 0.6967], ["O", "8f", 0.0289, 0.3809, 0.4033], ["O", "8f", 0.0493, 0.2588, 0.9185], ["O", "8f", 0.0759, 0.1072, 0.1517], ["O", "8f", 0.1444, 0.146, 0.5665], ["O", "8f", 0.2016, 0.4191, 0.8246], ["O", "8f", 0.2333, 0.0795, 0.8474]], "relaxed_in": "r²SCAN", "starting_structure": "a calculated one from the Materials Project"}, "ground_state": {"method": "r²SCAN", "program": "our DFT code", "energy_above_hull_meV_per_atom": 0, "magnetic_order": "none"}, "notes_on_the_results": {"notes": ["Charges from +2 to −2 were calculated, in a supercell of 108 atoms whose images lie 10.0 Å apart. There, at one mean-value k-point, away from Γ, VASP relaxed 19 defect structures with PBEsol, and then, with r²SCAN, the best at each charge that the defect held. A relaxation stops, often at its first step in the second functional, once it is predicted to gain under 4 meV more in the first or 8 meV in the second, and that gain is counted. One that runs out of steps may have up to 50 meV left. The size correction (after Kumagai and Oba) uses a static permittivity of 4.6 to 6.0 by axis. Of three sites it is on the one that is lowest at a charge of 0, by 0.45 and 0.57 eV in PBEsol. Its other charges were started only there, and on another site its levels may differ. Of the six sites that O has, only three were calculated.", "Aligned by the mean electrostatic potential, HSE06's valence-band top lies 0.87 eV below r²SCAN's, and its conduction-band bottom 0.35 eV above r²SCAN's, whose gap is 6.52 eV with the supercell's settings. Unless it is said below, a deep level stays put while those edges move, so its depth changes by that edge's shift.", "At a charge of 0, it has 2 P at 2.04 to 2.07 Å, where O had 2 P at 1.60 Å, and lies 0.6 Å off the site. At a charge of +1, with one unpaired electron and 62% of the atoms' spin on one S, it has 2 P at 2.13 Å, where O had 2 P at 1.60 Å, and lies 0.6 Å off the site. At a charge of −2, it has 1 P at 1.90 Å, where O had 2 P at 1.60 Å (of which 1 P is now 3.16 Å away), and lies 0.6 Å off the site, and one P atom has moved 1.3 Å away from the defect's site.", "The following capture's numbers are only for information, and aren't settled, since the energy of one of its two charges isn't. At a charge of −2 the defect can capture a hole from the valence-band top, which frees 6.23 eV. The atoms then move, by 8.5 amu^½ Å in mass-weighted distance, and give 1.93 eV to phonons, so the emission peaks at 4.30 eV. Of that relaxation, 0.37 eV is the correction for the cell's size, mostly for the ions' polarisation beyond it. The motion and its forces are only those within the cell. By the forces that set off that motion, the phonons' mean energy is 54 meV, and so the Huang–Rhys factor is 36. That makes the band 0.76 eV wide at half its height in the cold, and 0.86 eV at 300 K. The two states' parabolas cross 2.4 eV up, which is the classical barrier to capture without light. Any error in HSE06's gap passes into these energies. This capture is at the level (−1/−2), 6.23 eV above the valence-band top and 1.51 eV below the conduction-band bottom. That isn't among the levels above, since the state at a charge of −1 misses being stable by 0.22 eV where it comes nearest. In that state, with one unpaired electron and 86% of the atoms' spin on one P, one S and one O, it has 2 P at 2.01 to 2.26 Å, where O had 2 P at 1.60 Å, and lies 1.0 Å off the site.", "At a charge of −2, but for the move of the conduction-band bottom to HSE06's, electrons are bound hardly more deeply than in the perfect crystal, if at all, and may lie on the host. So that charge isn't counted. Whether a charge more negative than 0 is stable isn't known, since that turns on an energy that this method can't give.", "These numbers aren't settled, and are only for information. With the Fermi level at the valence-band top, the formation energy came out at 7.42 eV at a charge of −1 and 13.65 eV at −2. Counted from the valence-band top, the runs put the level (0/−2) at 6.45 eV.", "With the Fermi level at the valence-band top, the formation energy is 1.61 eV at a charge of +2. By these runs that charge is never stable, and in a larger cell the defect may not keep it.", "O₂ is taken as no richer than at 1000 K and 1 bar, and all else is at 0 K. With the Fermi level less than 0.18 eV above the valence-band top its energy is below zero, so it would form until it had pushed the Fermi level back. The supercell's shape and volume were held, and the strain around this S reaches its images, so the formation energies may be too high or too low.", "By this method, the last hole at a charge of +1 is bound hardly more deeply, if at all, than one that traps itself in the perfect crystal, which gains 1.04 eV with its self-interaction avoided. So it may belong or pass to the host, and that charge may not be stable. An electron that might trap itself beside it wasn't sought. Only the nearest neighbours are listed, so longer bonds may be left out. HSE06 often makes so wide a gap too narrow, by a few tenths of an eV or, in the widest, by over 2 eV, so levels may lie further from one edge or both than is given, and one just inside the true gap may be missed. The edges' error also passes into the formation energies of charged states, and of those with a shallow or localised carrier.", "Another form of this crystal is 2 meV per atom lower, so this one may be unstable to a distortion that this supercell can't hold."]}, "run_times": {"this_property": ["Our DFT code, r²SCAN single point (36 atoms, 30 k-points): 37 s on 4 vCPUs (AMD EPYC).", "Our DFT code, HSE06 single point with band energies (36 atoms, 16 k-points, bands at 1 k-point): 1.8 min on 16 vCPUs (AMD EPYC).", "Our DFT code, r²SCAN single point with band energies (36 atoms, 48 k-points, bands at 4 k-points): 10 s on 16 vCPUs (AMD EPYC).", "Our DFT code, r²SCAN DFPT Γ-point phonons, permittivity and Born charges with their ground state (36 atoms, 30 k-points, further k-points of its own for the field's response): 94 s on 16 vCPUs (AMD EPYC).", "pydefect, finite-size charge corrections, 19 runs: 2 to 3 s each on 4 vCPUs, summing to 49 s.", "Its runs, timed or not, include those on the perfect crystal, and any on an element, but not those behind its hull of competing phases."]}}